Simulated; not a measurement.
{"formula": "CaCdSn", "space_group": "P-62m", "property": "surface energy and work function", "of": {"face": "(1 0 -1 0)", "termination": "Ca, with Sn at 0.61 Å beneath it as cut"}, "method": {"name": "r²SCAN on a slab", "program": "dft", "known_error": "In our r²SCAN tests, work functions were 0.2 eV too low on average and up to 0.7 (37 faces of 16 crystals), and five elements' mean surface energies within 21% of measurement; compounds' are untested."}, "notes": ["The surface stress is rough: in our test on one face of a metal, it went from 0.8 to 1.9 N/m with the mesh and the thickness.", "The cut breaks 11.1 Ca–Ca (3.96 Å), 11.1 Ca–Cd (3.41 Å), 11.1 Ca–Sn (3.27 Å) and 5.6 Cd–Sn (2.92 Å) bonds per nm², for the two new faces together.", "The slab is bare and stoichiometric. A learned potential (PET-OMat) chose its cut and starting positions, from which r²SCAN relaxed it. A reconstruction may have been missed, and no other thickness was tried.", "The values leave out spin–orbit coupling.", "The remaining notes are on the crystal's structure and ground state.", "A real form can lie above another if it is made at high pressure or temperature. DFT can also misrank two forms, as r²SCAN puts rutile above anatase, and hcp Co above bcc."], "caution": "The crystal's structure or ground state is in some doubt; see the notes after the results.", "values": {"surface_energy_J_per_m2": 0.91, "work_function_eV": 3.12, "tensile_surface_stress_averaged_over_directions_N_per_m": 0.7, "outer_atoms_move_out_from_slab_middle_A": {"Ca": -0.1}}, "structure": {"cell": {"a": 7.664, "c": 4.686}, "sites": [["Ca", "3f", 0.4251, 0, 0], ["Cd", "3g", 0.7478, 0, 0.5], ["Sn", "1a", 0, 0, 0], ["Sn", "2d", "1/3", "2/3", 0.5]], "relaxed_in": "r²SCAN", "starting_structure": "a calculated one from the Materials Project", "slab": {"atoms": 18, "thickness_A": 13.3, "surface_cell": {"a": 4.69, "b": 7.66, "gamma": 90.0}}}, "ground_state": {"method": "r²SCAN", "program": "dft", "energy_above_hull_meV_per_atom": 14, "magnetic_order": "none"}, "notes_on_the_results": {"notes": ["Another cut of this face gives 0.88 J/m², as the mean of its two sides.", "Another cut of this face gives 0.89 J/m², as the mean of its two sides.", "The remaining notes are on the crystal's structure and ground state.", "The crystal lies 14 meV per atom above another structure of this formula, one built by analogy with a form of CaHgSn, in space group P6_3mc."]}, "run_times": {"this_property": ["The learned potential PET-OMat, first guess at the structure, which DFT may not use (9 atoms): 7 s on 4 vCPUs (AMD EPYC).", "The learned potential PET-OMat, screening and relaxations of candidate slabs, 3 runs (at most 112 atoms): from 24 s (1 face) to 4.1 min (11 faces) on 16 vCPUs (AMD EPYC), summing to 5.2 min.", "r²SCAN relaxation in a fixed cell, 6 runs (cell with vacuum): from 23 s (18 atoms, 40 k-points, 5 steps) to 7.5 min (72 atoms, 15 k-points, 7 steps) on 16 vCPUs (AMD EPYC), summing to 13 min.", "r²SCAN single point, 8 runs: from 31 s (27 atoms, 64 k-points, cell with vacuum) to 7.6 min (72 atoms, 28 k-points, cell with vacuum) on 16 vCPUs (AMD EPYC), summing to 16 min.", "r²SCAN single point, 3 runs (9 atoms): from 37 s (896 k-points) to 2.0 min (960 k-points) on 4 vCPUs (AMD EPYC), summing to 4.5 min.", "Together these used 9.4 vCPU-hours.", "These runs were for 6 cuts of its faces together."]}}